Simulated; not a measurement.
{"guest": "Br", "face": "Ru(10-10)", "about": "Br in place of Ru, from the face inwards. That bears on whether it gathers at the face of a growing film of Ru, or is buried in it.", "method": "Plane-wave PAW DFT in VASP 6.6.1, with its usual datasets at 450 eV. rev-vdW-DF2 made the structures, from the proposals of the learned potential PET-MAD. RPBE, BEEF-vdW and r²SCAN+rVV10 are single points on those, with all lengths scaled to each one's own lattice. The face is an ideal one, in a small cell with no other defect, and energies are electronic unless they say otherwise. The slab is Ru60, 10.0 Å thick with its lowest 18 atoms held, in a cell of 0.69 nm² by 23.7 Å. Its k-mesh is 3×3 for structures and 4×4 shifted for energies, which are extrapolated from a Gaussian smearing of 0.2 eV, and have a dipole correction. The slab's runs have no spin, and each state was tested for a magnet from one start in rev-vdW-DF2. Against rev-vdW-DF2's, lengths are +0.9% in RPBE, +0.8% in BEEF-vdW, -0.3% in r²SCAN+rVV10. The guest is counted from HBr less ½ H2, in the gas, and the atom that it replaces from solid Ru.", "search": "One Ru atom was replaced in each of 4 of its planes. At each site, PET-MAD relaxed 32 starts up to 1.5 Å off the site, and DFT the lowest one or two that stayed within 2.4 Å of it and left the other atoms on theirs. Any structure in which whole planes of the film had slid was set aside, even if lower, since these values are for the unfaulted film. The guest may be lower between the atoms, on top of the face, or where a neighbour has filled the site, none of which is sought here, and nor is any barrier.", "known_errors": ["Our check against measurements, mostly quoted ones, had only lone atoms in pure metals, with no halogen and only two on a lattice site. It added the interstitials' zero-point energies. For the deepest H's energy against the enthalpy of solution in the bulk, in 14 cases (H), rev-vdW-DF2 was off by a mean 0.11 eV (24% of their mean size), and by 21% in the changes between them, which met our mark. The first figure is 42% in RPBE, 52% in BEEF-vdW and 23% in r²SCAN+rVV10. For the face's state against the deepest, beside the enthalpy of segregation, in 15 cases (C, S, Si and H), rev-vdW-DF2 was off by a mean 0.29 eV (23% of their mean size), and by 56% in the changes between them, which missed our mark. The first figure is 25% in RPBE, 25% in BEEF-vdW and 30% in r²SCAN+rVV10. Those on a lattice site were off by 0.70 eV (50%) and 0.75 eV (79%), against measurements that we had marked beforehand as weak.", "In random samples, the differences between a case's states and tops moved by a mean 0.01 eV (1% of their mean size) and at most 0.10 eV, in 174 cases, with two more k-points each way in rev-vdW-DF2. Lone atoms' formation energies then moved by a mean 0.01 eV (1% of their mean size) and at most 0.14 eV, in 171 cases. The Bader charges' grid wasn't tested.", "Our DFT code, a second code with its own datasets, differed on the energies between states and tops by a mean 0.02 eV (1% of their mean size) and at most 0.14 eV, in 122 cases, and in r²SCAN+rVV10 by a mean 0.02 eV (1% of their mean size) and at most 0.15 eV, in 122 cases. It didn't repeat the formation energies.", "On lattice sites, a larger slab moved those differences in rev-vdW-DF2 by a mean 0.11 eV (13% of their mean size) and at most 0.53 eV, in 18 cases, and the formation energies by a mean 0.09 eV (5% of their mean size) and at most 0.59 eV, in 20 cases.", "Between the atoms, a larger slab moved those differences in rev-vdW-DF2 by a mean 0.08 eV (4% of their mean size) and at most 0.37 eV, in 9 cases, and the formation energies by a mean 0.05 eV (4% of their mean size) and at most 0.20 eV, in 9 cases.", "With three times the starts, on the same potential, 1 of 119 states and 1 of 15 tops were new or over 0.05 eV lower."], "sites": [{"site_under_the_outermost_atoms_Å": 0.0, "the_guest_lies": "beside or over the vacancy, rather than in it", "formation_energy_eV": {"rev-vdW-DF2": -0.88, "RPBE": -0.38, "BEEF-vdW": -0.75, "r²SCAN+rVV10": -0.92, "range": "0.54 eV, 74% of their mean size", "signs": "agree"}, "energy_over_that_at_4.6_Å_eV": {"rev-vdW-DF2": -5.13, "RPBE": -5.22, "BEEF-vdW": -5.19, "r²SCAN+rVV10": -5.58, "range": "0.45 eV, 9% of their mean size", "signs": "agree"}, "in_rev-vdW-DF2": {"move_off_the_site_Å": 2.03, "height_over_the_clean_face's_outermost_atoms_Å": 1.53, "nearest_neighbours_Å": {"Ru": [2.48, 2.56]}, "bader_charge_e": -0.33, "largest_move_of_a_film_atom_Å": 0.13, "it_and_its_neighbours_Å": "Br 0.00 0.00 1.53; Ru 1.78 -0.89 0.04; Ru 0.25 1.28 -0.68"}}, {"site_under_the_outermost_atoms_Å": 0.7, "the_guest_lies": "beside or over the vacancy, rather than in it", "formation_energy_eV": {"rev-vdW-DF2": -0.77, "RPBE": -0.2, "BEEF-vdW": -0.57, "r²SCAN+rVV10": -0.86, "range": "0.66 eV, 110% of their mean size", "signs": "agree"}, "energy_over_that_at_4.6_Å_eV": {"rev-vdW-DF2": -5.02, "RPBE": -5.04, "BEEF-vdW": -5.01, "r²SCAN+rVV10": -5.53, "range": "0.52 eV, 10% of their mean size", "signs": "agree"}, "in_rev-vdW-DF2": {"move_off_the_site_Å": 1.77, "height_over_the_clean_face's_outermost_atoms_Å": 1.08, "nearest_neighbours_Å": {"Ru": [2.74, 2.74, 2.75, 2.76, 3.29, 3.31]}, "bader_charge_e": -0.36, "largest_move_of_a_film_atom_Å": 0.07, "it_and_its_neighbours_Å": "Br 0.00 0.00 1.08; Ru 1.35 2.11 -0.02; Ru 1.35 -2.12 -0.02; Ru -1.38 2.11 -0.02; Ru -1.38 -2.12 -0.02; Ru 2.75 0.00 -0.73; Ru -2.77 0.00 -0.73"}}, {"site_under_the_outermost_atoms_Å": 3.0, "the_guest_lies": "in the site", "formation_energy_eV": {"rev-vdW-DF2": 4.23, "RPBE": 4.82, "BEEF-vdW": 4.41, "r²SCAN+rVV10": 4.65, "range": "0.59 eV, 13% of their mean size", "signs": "agree"}, "energy_over_that_at_4.6_Å_eV": {"rev-vdW-DF2": -0.01, "RPBE": -0.02, "BEEF-vdW": -0.03, "r²SCAN+rVV10": -0.02, "range": "0.02 eV, of values near zero", "signs": "too near zero to tell"}, "in_rev-vdW-DF2": {"move_off_the_site_Å": 0.26, "height_over_the_clean_face's_outermost_atoms_Å": -3.26, "nearest_neighbours_Å": {"Ru": [2.57, 2.57, 2.58, 2.58, 2.78, 2.78, 2.79, 2.79, 2.8, 2.8, 3.03, 3.03]}, "bader_charge_e": -0.19, "largest_move_of_a_film_atom_Å": 0.13, "it_and_its_neighbours_Å": "Br 0.00 0.00 -3.26; Ru 0.00 -2.18 -4.62; Ru 1.40 0.01 -5.42; Ru -1.41 0.01 -5.42; Ru 0.00 2.20 -4.62; Ru 2.76 0.01 -2.96; Ru 1.37 -2.16 -2.17; Ru -1.38 -2.17 -2.18; Ru -2.77 0.01 -2.96; Ru 1.37 2.18 -2.18; Ru -1.38 2.18 -2.18; Ru 1.37 0.01 -0.56; Ru -1.38 0.01 -0.56"}}, {"site_under_the_outermost_atoms_Å": 4.6, "the_guest_lies": "in the site", "formation_energy_eV": {"rev-vdW-DF2": 4.25, "RPBE": 4.84, "BEEF-vdW": 4.44, "r²SCAN+rVV10": 4.67, "range": "0.59 eV, 13% of their mean size", "signs": "agree"}, "in_rev-vdW-DF2": {"move_off_the_site_Å": 0.17, "height_over_the_clean_face's_outermost_atoms_Å": -4.54, "nearest_neighbours_Å": {"Ru": [2.59, 2.59, 2.59, 2.78, 2.79, 2.79, 2.8, 2.83, 2.84, 2.84, 2.84, 2.84]}, "bader_charge_e": -0.21, "largest_move_of_a_film_atom_Å": 0.12, "it_and_its_neighbours_Å": "Br 0.00 0.00 -4.54; Ru 1.38 -2.02 -5.38; Ru -1.39 -2.02 -5.38; Ru 0.00 -2.02 -2.92; Ru 2.78 0.17 -4.58; Ru 1.39 0.17 -2.12; Ru -2.79 0.17 -4.58; Ru -1.40 0.17 -2.13; Ru 1.37 0.17 -7.01; Ru 1.36 2.35 -5.37; Ru -1.38 0.17 -7.01; Ru 0.00 2.35 -2.94; Ru -1.37 2.35 -5.37"}}], "doubts": ["Some of these results are doubtful; see the notes after them."], "notes_on_the_results": {"doubts": ["The state at 0.0 Å isn't the lowest that was found. A structure with the guest over 2.4 Å from the site lies 0.10 eV lower, in rev-vdW-DF2 on the structures' mesh, and such structures weren't sought for themselves."]}, "run_times": ["rev-vdW-DF2 single points on a crystal at several volumes in VASP (2 atoms): 370 s on 16 vCPUs (AMD EPYC).", "RPBE single points on a crystal at several volumes in VASP (2 atoms): 45 s on 16 vCPUs (AMD EPYC).", "BEEF-vdW single points on a crystal at several volumes in VASP (2 atoms): 384 s on 16 vCPUs (AMD EPYC).", "r²SCAN+rVV10 single points on a crystal at several volumes in VASP (2 atoms): 132 s on 16 vCPUs (AMD EPYC).", "a search with the learned potential PET-MAD, 5 runs (60 atoms): 47 to 347 s each on 16 vCPUs (AMD EPYC).", "rev-vdW-DF2 relaxation of a slab in VASP, with the learned potential PET-MAD choosing the steps, 7 runs (60 atoms): 1,298 to 4,265 s each on 16 vCPUs (AMD EPYC, Intel Xeon).", "rev-vdW-DF2 single point on a slab in VASP, with Bader's charges by critic2, 5 runs (60 atoms): 710 to 1,452 s each on 16 vCPUs (AMD EPYC).", "RPBE, BEEF-vdW and r²SCAN+rVV10 single points on a slab in VASP, 5 runs (60 atoms): 2,559 to 5,078 s each on 16 vCPUs (AMD EPYC, Intel Xeon).", "rev-vdW-DF2 test for spin in VASP, 5 runs (60 atoms): 1,815 to 3,044 s each on 16 vCPUs (AMD EPYC, Intel Xeon).", "rev-vdW-DF2 relaxation of a molecule, and its single points in four functionals, in VASP, 2 runs (2 atoms): 132 to 145 s each on 16 vCPUs (AMD EPYC)."]}